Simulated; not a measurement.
{"formula": "Ag12Ga3Sn", "space_group": "P4/mmm", "property": "relaxed structure and formation energy", "method": {"name": "r²SCAN", "program": "dft", "known_error": "On alloys and other crystals with few anions or none in our tests, it missed measured formation enthalpies by 0.05 eV per atom and volumes by 1.5% on average. Its competing phases and elements may have used any of our builds. Put on one zero, their energies agreed within 0.13 meV per atom in nine of ten, but about one magnetic run in fifty ended in another state."}, "notes": ["A learned potential took the relaxation's first steps, and DFT finished it. No distortion of lower symmetry was looked for, except any that an order of spins or orbitals brings, so the crystal may be unstable against one.", "The values with spin–orbit coupling rest on a further run, with no atom moved. All the others leave it out.", "The hull is built from a list of measured and predicted phases of these elements, in the same method. Most of those were relaxed by a learned potential and then loosely by DFT, which in a few left the potential's cell as it was.", "In our tests the cohesive energies of 22 transition metals missed by 0.4 eV per atom on average, and a compound carries its elements' errors in proportion.", "The states at the Fermi level are averaged over about 0.1 eV.", "A label such as Ag1 counts that element's sites, in the structure's order.", "The formation energy is relative to fcc Ag, α-Ga and grey Sn.", "Our list of phases has no other structure of this formula, so none was compared.", "r²SCAN puts grey tin, the reference for Sn, about 0.1 eV per atom too far below white tin, the metal (against the real difference in Mehl et al., arXiv:2010.07168). So a metal's formation energy can be about 0.1 eV too high for each Sn atom, as our fit to measured intermetallics also finds, with a wide scatter. That changes its energy above the hull only where elemental Sn is a competing phase."], "values": {"formation_energy_eV_per_atom": 0.033, "energy_above_hull_meV_per_atom": 45, "cohesive_energy_eV_per_atom": 2.86, "band_gap_eV": 0.0, "states_at_fermi_level_per_eV_per_atom": 0.32, "unenhanced_sommerfeld_coefficient_mJ_per_K2_per_mol_of_atoms": 0.76, "density_g_per_cm3": 9.65, "volume_Å3_per_atom": 17.44, "magnetic_order": "none", "formation_energy_with_spin_orbit_eV_per_atom": 0.033, "band_gap_with_spin_orbit_eV": 0.0, "states_at_fermi_level_with_spin_orbit_per_eV_per_atom": 0.32, "dimensions_of_bonding": 3, "is_polar": false, "nearest_neighbours_Å": {"Ag–Ga": 2.86, "Ag–Ag": 2.88, "Ag–Sn": 2.92}, "neighbours": {"Ag1, Ag3 and Ag4": "8 Ag at 2.88 to 2.92 Å and 4 Ga at 2.88 to 2.92 Å [cuboctahedron]", "Ag2": "4 Sn at 2.92 Å and 8 Ag at 3.00 Å [cuboctahedron]", "Ag5": "2 Ga at 2.86 Å, 8 Ag (2 at 2.88, 4 at 2.92 and 2 at 3.00 Å) and 2 Sn at 3.00 Å [cuboctahedron]", "Ga1 and Ga2": "12 Ag at 2.86 to 2.92 Å [cuboctahedron]", "Sn": "12 Ag (4 at 2.92 and 8 at 3.00 Å) [cuboctahedron]"}, "lowest_mixture_of_other_formulas": [{"formula": "Ag7Ga2", "space_group": "P-62m", "share_of_atoms": 0.844, "formation_energy_eV_per_atom": -0.014, "structure_is_by_analogy": true}, {"formula": "Ag", "share_of_atoms": 0.094}, {"formula": "Sn", "share_of_atoms": 0.062}], "energy_above_that_mixture_meV_per_atom": 45}, "structure": {"cell": {"a": 4.133, "c": 16.342}, "sites": [["Ag", "1a", 0, 0, 0], ["Ag", "1b", 0, 0, 0.5], ["Ag", "2g", 0, 0, 0.2448], ["Ag", "4i", 0, 0.5, 0.1224], ["Ag", "4i", 0, 0.5, 0.3672], ["Ga", "1c", 0.5, 0.5, 0], ["Ga", "2h", 0.5, 0.5, 0.2459], ["Sn", "1d", 0.5, 0.5, 0.5]], "relaxed_in": "r²SCAN", "before_relaxation": {"source": "a calculated one from the Alexandria database", "space_group": "P4/mmm", "cell": {"a": 4.173, "c": 16.552}, "sites": [["Ag", "1a", 0, 0, 0], ["Ag", "1b", 0, 0, 0.5], ["Ag", "2g", 0, 0, 0.2448], ["Ag", "4i", 0, 0.5, 0.1223], ["Ag", "4i", 0, 0.5, 0.3676], ["Ga", "1c", 0.5, 0.5, 0], ["Ga", "2h", 0.5, 0.5, 0.246], ["Sn", "1d", 0.5, 0.5, 0.5]]}}, "notes_on_the_results": {"notes": ["No lower state came from starting with parallel or opposed spins."]}, "run_times": {"relaxation_and_ground_state": ["The learned potential PET-MAD, first guess at the structure, which DFT may not use (16 atoms): 10 s on 4 vCPUs (AMD EPYC).", "r²SCAN single point, 6 runs (16 atoms): from 21 s (32 k-points, spin-polarised) to 63 s (144 k-points, spin-polarised, light settings) on 4 vCPUs (Intel Xeon), summing to 4.0 min.", "r²SCAN single point, 5 runs: from 21 s to 50 s (both of those: 32 atoms, 72 k-points, spin-polarised, light settings) on 16 vCPUs (Intel Xeon), summing to 2.7 min.", "r²SCAN relaxation (16 atoms, 243 k-points, 5 steps): 21 s on 16 vCPUs (Intel Xeon).", "r²SCAN single point with band energies (16 atoms, 196 k-points, bands at 102 k-points): 27 s on 16 vCPUs (Intel Xeon).", "r²SCAN single point with density of states (16 atoms, 98 k-points, 784-point k-mesh for the density of states): 26 s on 16 vCPUs (Intel Xeon).", "r²SCAN+SOC single point with density of states (16 atoms, 98 k-points, 784-point k-mesh for the density of states): 86 s on 16 vCPUs (Intel Xeon).", "Together these used 1.7 vCPU-hours."]}}